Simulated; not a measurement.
{"formula": "BaSnV2O8", "space_group": "P-3", "property": "Mössbauer parameters", "of": {"nucleus": "119Sn"}, "method": {"name": "r²SCAN", "program": "dft", "known_error": "In our tests its isomer shifts missed 27 measured ones by 0.12 mm/s on average, and its splittings were typically a quarter off, and too large for tin(II)."}, "notes": ["The parameters are for atoms at rest. Velocities are for the γ ray of 23.87 keV. The splitting has the sign of eQVzz, for the excited level's tabulated quadrupole moment Q of −132 mb (Stone, IAEA, INDC(NDS)-0833, 2021).", "The isomer shift is against CaSnO₃ or SnO₂, from the density at the nucleus by a straight line that is fitted to the measured shifts of 27 sites. How well it ranks similar crystals hasn't been tested.", "Spin–orbit coupling is left out, which can move the gradients at and beside Sn. In our tests it moved some heavy elements' by next to nothing, and Bi's in Bi₂Se₃ by over half.", "The remaining notes are on the crystal's structure and ground state.", "In our tests on thirteen oxides of pentavalent V, the gap in r²SCAN was from 13% narrower than the measured one to 30% wider, and more often wider."], "values": {"sites": {"Sn": {"isomer_shift_mm_per_s": -0.06, "quadrupole_splitting_mm_per_s": 0.37, "Vzz_1e21_V_per_m2": -4.43, "asymmetry": 0, "Vzz_axis": "along c"}}}, "structure": {"cell": {"a": 5.385, "c": 7.417}, "sites": [["Ba", "1a", 0, 0, 0], ["Sn", "1b", 0, 0, 0.5], ["V", "2d", "1/3", "2/3", 0.261], ["O", "2d", "1/3", "2/3", 0.0391], ["O", "6g", 0.0779, 0.3257, 0.3277]], "relaxed_in": "r²SCAN", "starting_structure": "a calculated one from the Alexandria database"}, "ground_state": {"method": "r²SCAN", "program": "dft", "energy_above_hull_meV_per_atom": 9, "magnetic_order": "none"}, "notes_on_the_results": {"notes": ["By Löwdin's projections, Sn's valence shell holds 0.77 s and 1.43 p electrons, of which the p orbital along the axis of Vzz holds 0.50 electrons, and the two across it 0.47 each on average. These counts move charge from anions to cations, so they compare only between sites with like neighbours, and to about 0.03 electron. In our tests an imbalance of under 0.2 electron followed the gradient poorly. In a few test crystals an s electron was worth about +3.6 mm/s of shift, and a p electron −0.4.", "The remaining notes are on the crystal's structure and ground state.", "The crystal lies 9 meV per atom above another structure of this formula, one from our own calculations in space group C2/m."]}, "run_times": {"this_property": ["r²SCAN single point with electric field gradients (12 atoms, 192 k-points): 13 s on 4 vCPUs (AMD EPYC).", "r²SCAN single point (12 atoms, 192 k-points): 10 s on 4 vCPUs (AMD EPYC).", "Together these used 92 vCPU-seconds."]}}